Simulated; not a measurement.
{"step": "Al(CH3)3* → Al(CH3)2* + CH3*", "covered_by": "PF3*, 3 in the cell, or 3.2 a nm²", "face": "NiAl(110)", "about": "Part of a network of reactions for the thermal atomic layer deposition of NiAl on itself. The slab was cut from the crystal at rev-vdW-DF2's lattice (a = 2.881 Å), and is 6.2 Å thick, with its lowest 50% of atoms held and Al and Ni outermost. In rev-vdW-DF2 it had the lowest surface energy of 8 endings of 5 low-index faces that aren't polar, each in its smallest cell, at chemical potentials midway between those of the film's equilibria with its two neighbouring solids. In rev-vdW-DF2's tests of this slab with Cl, CO and an adatom, a finer k-mesh than the energies' moved an energy of adsorption by up to 0.02 eV (1.2%), a wider cell (where the site was the same) by 0.01 eV (1.1%), and more held layers by 0.04 eV (2.9%), where the percentages are of those energies' mean size.", "method": "Plane-wave PAW DFT in our DFT code. rev-vdW-DF2 made the structures and vibrations, from starts that learned potentials proposed, and r²SCAN+rVV10, optB88-vdW and RPBE are single points on those structures. optB88-vdW is close kin to rev-vdW-DF2, so their agreement shows little. RPBE has no dispersion, so it binds large fragments too weakly, to the slab and to each other. A star marks what is adsorbed. Energies are electronic, with no zero-point energy unless they say so. PET-MAD ran with D3 dispersion. The slab is Al32Ni32, with its lowest 32 atoms held, in a cell of 0.94 nm² by 25 Å, with a dipole correction. Its k-mesh is 2×2 shifted for structures and 3×3 for energies, which are extrapolated from a Gaussian smearing of 0.2 eV. Each energy had a search for lower electronic states. rev-vdW-DF2's also tested for a magnet, and the other methods have spin only where it found one. In a bond or a structure the slab's atoms are marked (s) and the layer's (l), and z is from the slab's highest atom under the layer alone. Atoms count as bonded within 1.22 times the sum of their covalent radii plus 0.1 Å, and hollows of different stacking aren't told apart. Wavenumbers are with the slab held still, so by the reduced mass the stretch of a bond to one of its atoms is too low, by up to about half where that atom is much the lighter. The layer is held still too, so the stretch of a heavy atom's bond to one of its light atoms can be several times too low. The layer's copies are spectators, and whatever the equation names is added to them. Every structure has that same count, which stay whole on the slab but are arranged anew, and its energy is taken against the layer alone, as its own search arranged it, which needn't be the lowest way. What is added can squeeze the spectators into the rest of a small cell, which can cost more than on a wide face at this coverage. Only a metal atom that is added, bare or in a complex, may bond to spectators, and not if one of its ligands is their like. Any other bond to one counts as another species, and so as another step. Whether such a layer would form, or last at a process's temperature, isn't tested here. Each reactant and product is at its lowest found, in a cell of its own with the whole layer. But Al(CH3)3* was sought by landing the free molecule, so a lower form may lie behind a barrier. A path may pass through such a form, and the values still count from the given one.", "the_layer_alone_in_rev-vdW-DF2": {"copies_by_their_bonds": {"P to 1 Ni": 3}}, "search": "The learned potential PET-MAD began 18 scans and 40 guesses with the bonds half made, tried tops in 64 further arrangements of the spectators, and refined the lowest. DFT tried 3 of its lowest paths, and a lower one may exist. Moves between sites, of the spectators too, are taken to be faster than the step.", "known_errors": ["Against 15 barriers of small molecules on Ru, Rh, Ir and NiAl, derived from measurements (three are those of functionals that match molecular beams, one of them RPBE), the mean absolute error was 0.41 eV (46% of the mean size) in rev-vdW-DF2, 0.50 (55%) in r²SCAN+rVV10, 0.35 (39%) in optB88-vdW and 0.16 (18%) in RPBE. On average rev-vdW-DF2 put the 7 from the gas 0.56 eV (77%) too low, the 5 splittings on the surface 0.29 eV (31%) too low and the 3 recombinations 0.28 eV (22%) too high. In rev-vdW-DF2, 29 differences between them of over 0.2 eV (0.87 on average) were 58% off, and 86% had the right sign. So rev-vdW-DF2 missed our pass mark (0.2 eV and 25%, with differences under 50% off and 85% right in sign). RPBE met it. Trends between faces are barely tested. No measured case had a halogen, a precursor or a large ligand, or was on Mo or a silicide.", "In all 26 whole reactions that were checked against tabulated enthalpies (of metal halides, carbonyls and RuO₄), all four methods put the way from the gaseous precursor to the film too far uphill, by a mean 1.6 to 1.9 eV a molecule (47% to 57% of the mean size). Their spread doesn't show this error, and how it's shared among the steps is unknown.", "That check is of clean faces. Among spectators only two values were checked, water's binding among O on Ru and CO's barrier to burning among O on Rh (with 0.44 of a layer, against the measured 0.5), and the mean absolute error was 0.18 eV (20% of the mean size) in rev-vdW-DF2, 0.33 (37%) in r²SCAN+rVV10, 0.18 (21%) in optB88-vdW and 0.27 (30%) in RPBE. These are too few for a pass.", "A lower arrangement may exist. A fragment that is no step's reactant has seldom had such a start.", "Of 161 random states and tops on covered faces, a search twice as long from another seed found one lower by over 0.1 eV for 29 (18%), by 1.12 eV at most, and only a higher one for 25. It found one for 1 of the 2 that had none.", "In 14 random cases with no spin in the narrower cells, VASP's r²SCAN+rVV10 gave the saddles' heights over their two ends within 0.008 eV of this program's on average (1.0% of their mean size), and 0.04 eV at worst."], "outcome": "The top is a saddle that was converged on DFT's forces, with a negative curvature along its mode. DFT relaxations from its two sides gave the structures before and after it. Those could stop at 0.05 eV/Å, so either may be a shelf and no true minimum.", "top_above_the_reactants_eV": {"covered": {"rev-vdW-DF2": 0.08, "r²SCAN+rVV10": 0.03, "optB88-vdW": 0.15, "RPBE": 0.12, "range": "0.12 eV, of values near zero (0.12 eV without RPBE)"}, "clean": {"rev-vdW-DF2": 0.13, "r²SCAN+rVV10": 0.06, "optB88-vdW": 0.21, "RPBE": 0.19}}, "top_above_the_free_molecule_eV": {"covered": {"rev-vdW-DF2": -0.4, "r²SCAN+rVV10": -0.72, "optB88-vdW": -0.42, "RPBE": 1.38, "range": "2.10 eV, 288% of their mean size (0.32 eV without RPBE)", "signs": "differ, but only by RPBE's"}, "clean": {"rev-vdW-DF2": -0.78, "r²SCAN+rVV10": -1.02, "optB88-vdW": -0.73, "RPBE": 0.24}}, "top_above_the_products_eV": {"covered": {"rev-vdW-DF2": 0.52, "r²SCAN+rVV10": 0.52, "optB88-vdW": 0.49, "RPBE": 0.84, "range": "0.35 eV, 59% of their mean size (0.03 eV without RPBE)"}, "clean": {"rev-vdW-DF2": 0.24, "r²SCAN+rVV10": 0.33, "optB88-vdW": 0.2, "RPBE": 0.27}}, "reaction_energy_eV": {"covered": {"rev-vdW-DF2": -0.44, "r²SCAN+rVV10": -0.49, "optB88-vdW": -0.34, "RPBE": -0.71, "range": "0.37 eV, 75% of their mean size (0.15 eV without RPBE)", "signs": "agree"}, "clean": {"rev-vdW-DF2": -0.11, "r²SCAN+rVV10": -0.26, "optB88-vdW": 0.0, "RPBE": -0.08}}, "rise_of_the_top_from_the_clean_face_eV": {"rev-vdW-DF2": 0.38, "r²SCAN+rVV10": 0.3, "optB88-vdW": 0.3, "RPBE": 1.14, "range": "0.84 eV, 158% of their mean size (0.08 eV without RPBE)", "signs": "agree"}, "entrance": "PET-MAD pressed the molecule through the layer onto the slab and lifted it off in several ways, and DFT relaxed only the highest point of the lowest one or two, with the height of its centre held and springs that keep its bonds from stretching far, which can raise it. A point whose layer then moved by over 0.8 Å is passed over, so the easiest way in may be lower. It lay 3.6 Å from the slab, and at -0.27 eV against the free molecule in rev-vdW-DF2. So no clear barrier over the gas was seen, but the potential may hide one further in.", "rates": {"about": "By transition-state theory, at kT/h over the highest in free energy of the top and the two sides, with no tunnelling, diffusion or count of equivalent paths. Where two fragments meet, a constant is per site, and is to be multiplied by both coverages. The adsorbate's atoms vibrate harmonically on a rigid slab, with imaginary modes and those under 50 cm⁻¹ raised to that, which understates the entropy of what is loosely bound. They leave out the layer's own vibrations and the entropy of its arrangements.", "°C": [200, 300, 400], "forward": {"rev-vdW-DF2_zero_point_change_to_the_top_eV": -0.01, "rev-vdW-DF2_prefactor_over_the_top_at_300_°C_per_s": "3.6e+12", "log10_rate_constant_per_s": {"rev-vdW-DF2": [11.8, 11.9, 12.0], "r²SCAN+rVV10": [12.3, 12.3, 12.4], "optB88-vdW": [11.0, 11.2, 11.5], "RPBE": [11.3, 11.5, 11.7], "range": [1.3, 1.1, 0.9], "range_without_RPBE": [1.3, 1.1, 0.9]}}, "backward": {"rev-vdW-DF2_zero_point_change_to_the_top_eV": 0.03, "rev-vdW-DF2_prefactor_over_the_top_at_300_°C_per_s": "2.6e+12", "log10_rate_constant_per_s": {"rev-vdW-DF2": [6.5, 7.5, 8.3], "r²SCAN+rVV10": [6.5, 7.5, 8.2], "optB88-vdW": [6.8, 7.8, 8.5], "RPBE": [3.1, 4.7, 5.9], "range": [3.7, 3.1, 2.6], "range_without_RPBE": [0.3, 0.3, 0.3]}}, "from_the_gas": {"about": "Of an ideal gas that is trapped at every collision, and then either leaves or takes this step, on 15 sites a nm². It assumes a free way to where the path begins, which may be a ready hole in the layer, so the real chance may be orders of magnitude lower.", "collisions_per_site_and_s_at_10_Pa": [9500.0, 8600.0, 8000.0], "log10_chance_per_collision_if_the_way_in_is_free": {"rev-vdW-DF2": [-3.2, -3.7, -4.1], "r²SCAN+rVV10": [-0.2, -1.0, -1.7], "optB88-vdW": [-3.0, -3.5, -3.9], "RPBE": [-22.2, -19.4, -17.4], "range": [22.0, 18.4, 15.7], "range_without_RPBE": [3.0, 2.7, 2.4]}}}, "in_rev-vdW-DF2": {"apart": {"Al(CH3)3*": "Al to 1 Al and 1 Ni; C to 1 Al", "Al(CH3)2*": "Al to 2 Al and 2 Ni", "CH3*": "C to 1 Al and 2 Ni"}, "along_the_path": {"before": {"eV_against_the_top_on_the_structures_mesh": -0.04, "parting_Al1–C2_Å": 2.33, "bonded": "Al to 2 Al and 2 Ni; C to 1 Ni"}, "top": {"eV_against_the_top_on_the_structures_mesh": 0.0, "parting_Al1–C2_Å": 2.77, "bonded": "Al to 2 Al and 2 Ni; C to 1 Ni"}, "after": {"eV_against_the_top_on_the_structures_mesh": -0.19, "parting_Al1–C2_Å": 3.78, "bonded": "Al to 2 Al and 1 Ni; C to 1 Al and 2 Ni"}}, "at_the_top": {"bonds_to_the_slab_Å": {"Al1–Ni(s)": [2.46, 2.68], "Al1–Al(s)": [2.93, 2.95], "C2–Ni(s)": [2.07]}, "own_bonds_Å": {"Al1–C6": 1.98, "Al1–C10": 1.97}, "bader_charge_e": 0.31, "bader_charges_e": {"Al1": 1.98, "C2": -0.36, "C6": -0.7, "C10": -0.7}, "work_function_eV": {"the_layer_alone": 5.2, "with_it": 4.96}, "wavenumbers_cm-1": "53i 88 92 131 144 150 176 197 213 228 263 298 374 558 582 590 602 641 650 660 718 1165 1177 1188 1379 1390 1398 1401 1413 1428 2844 2936 2938 2943 3000 3004 3043 3072 3085", "to_the_nearest_spectators_Å": ["H4–F(l) 2.21", "H7–F(l) 2.26", "Al1–F(l) 3.47"], "structure_Å": "Al1 0.00 0.00 1.95; C2 1.53 2.31 1.81; H3 2.36 3.04 1.85; H4 0.68 2.80 2.31; H5 1.88 1.50 2.46; C6 1.19 -1.06 3.13; H7 1.85 -1.81 2.71; H8 0.46 -1.59 3.77; H9 1.77 -0.40 3.79; C10 -1.31 0.83 3.16; H11 -2.25 1.22 2.75; H12 -1.59 0.02 3.85; H13 -0.84 1.62 3.77; Al(s) 1.83 -0.95 -0.13; Al(s) -1.53 1.43 -0.13; Ni(s) -0.62 -0.85 -0.28; Ni(s) 1.04 1.49 -0.03; F(l) -0.98 4.14 2.88; F(l) 4.08 -1.73 3.11; F(l) -1.96 -2.62 3.10"}}, "notes": ["In RPBE the reactant lies above the free molecule at this structure, so barriers and rates from that state mean little there."], "doubts": ["Some of these results are doubtful; see the notes after them."], "notes_on_the_results": {"doubts": ["On PET-MAD 7 of 56 starts of Al(CH3)3* broke up, so it may split where it reaches the slab, as most of those starts put it in a ready hole in the layer. Its state is only the lowest that stayed whole."]}, "run_times": ["a search for a fragment's layers with the learned potential PET-MAD (96 atoms): 1,125 s on 16 vCPUs (AMD EPYC).", "anneals by molecular dynamics, and relaxations with a learned potential, and not DFT (76 atoms): 105 s on one shared H100.", "relaxations with a learned potential, and not DFT (76 atoms): 1 s on one shared H100.", "rev-vdW-DF2 relaxation of a slab in our DFT code, 5 runs (76 atoms): 41 to 87 s each on 16 vCPUs (AMD EPYC).", "rev-vdW-DF2 single point on a slab in our DFT code, with a search for lower electronic states, 4 runs (76 to 89 atoms): 14 to 260 s each on 16 vCPUs (AMD EPYC, Intel Xeon).", "a search for a fragment's poses with the learned potential PET-MAD (77 atoms): 284 s on 16 vCPUs (AMD EPYC).", "a search for a step's saddles with the learned potential PET-MAD, 2 runs (77 to 89 atoms): 509 to 1,373 s each on 16 vCPUs (AMD EPYC, Intel Xeon).", "a search for a fragment's poses among spectators with the learned potential PET-MAD (89 atoms): 768 s on 16 vCPUs (AMD EPYC).", "rev-vdW-DF2 search for a saddle and its ends in our DFT code, with the learned potential PET-MAD choosing the steps (89 atoms): 1,176 s on 16 vCPUs (Intel Xeon).", "r²SCAN+rVV10 single point on a slab in our DFT code, with a search for lower electronic states, 2 runs (76 to 89 atoms): 184 to 190 s each on 16 vCPUs (Intel Xeon).", "optB88-vdW single point on a slab in our DFT code, with a search for lower electronic states, 2 runs (76 to 89 atoms): 42 to 43 s each on 16 vCPUs (AMD EPYC).", "RPBE single point on a slab in our DFT code, with a search for lower electronic states, 2 runs (76 to 89 atoms): 26 s each on 16 vCPUs (AMD EPYC).", "rev-vdW-DF2 force constants of an adsorbate by finite differences in our DFT code, 3 runs (89 atoms): 251 to 523 s each on 16 vCPUs (AMD EPYC, Intel Xeon)."]}